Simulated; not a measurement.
{"film": "ZrAl3", "face": "D0₂₃-ZrAl₃(110)", "precursor": "ZrBr4", "co_reactants": ["Al(CH3)2Cl", "H2"], "about": "A calculated cycle of thermal atomic layer deposition (ALD), in growth on one face of the film itself, so it says nothing of nucleation on another material. Its values are calculated, and use a measurement only where they say so. The precursor and the process may never have been tried, and volatility wasn't calculated. * marks an adsorbed species, (g) a gas and (s) a solid. Formulas show which atoms are joined, and no multiple bonds.", "caveat": "In rev-vdW-DF2's tests of this slab with Cl, CO and an adatom, a finer k-mesh than the energies' moved an energy of adsorption by up to 0.03 eV (1.9%), a wider cell (where the site was the same) by 0.01 eV (0.7%), and more held layers by 0.05 eV (3.6%), where the percentages are of those energies' mean size. The film is taken to be this form of the crystal, though it may grow in another, or be amorphous.", "series": ["Thermal ALD on D0₂₃-ZrAl₃(110) with Al(CH3)2Cl and then H2, in which the metal's precursor changes", "Thermal ALD on D0₂₃-ZrAl₃(110) from ZrBr4, in which the co-reactant changes", "Thermal ALD from ZrBr4 and Al(CH3)2Cl and then H2, in which the film or its face changes"], "conditions": "Single Al(CH3)2Cl units are in equilibrium with larger molecules, which are taken to land as such units with no barrier.", "method": {"slab": "The slab was cut from the crystal at rev-vdW-DF2's lattice (a = 4.007, c = 17.296 Å), and is 8.6 Å thick, with its lowest 57% of atoms held and Al outermost. In rev-vdW-DF2 it had the lowest surface energy of 26 endings of 5 low-index faces that aren't polar, each in its smallest cell, at chemical potentials midway between those of the film's equilibria with its two neighbouring solids.", "dft": "Plane-wave PAW DFT in our DFT code. Each adsorbed fragment and each step was calculated alone on a slab about 11 to 14 Å wide. Learned potentials proposed poses and paths, and rev-vdW-DF2 gave the structures and the adsorbates' harmonic vibrations. r²SCAN+rVV10, optB88-vdW and RPBE are single points on those. optB88-vdW is close kin to rev-vdW-DF2, so their agreement shows little. RPBE has no dispersion, and can leave a molecule unbound on those structures, which acts as a false barrier to its landing, so its kinetics means little for bulky precursors.", "network": "The steps were listed by rule: the loss of each ligand, the scissions of small fragments, chosen transfers of H and of ligands, and the ways to volatile products. A step outside that list may be faster. A metal complex or silane that any of our cycles doses is taken only in the pose in which it lands, even where a step makes it on the face. Some have a form that is lower by 0.2 to about 2 eV, so such a step can be far too slow. No step here joins C* to C2*, which can matter. The co-reactant by itself runs on all this cycle's steps, which depend on the precursor's ligands, so its own deposit, and whether growth counts as self-limited, can differ greatly between cycles on one face.", "rates": "Harmonic transition-state theory, on the adsorbates' own modes less a saddle's lowest, with those under 50 cm⁻¹ raised to that, and ideal gases with their full entropy. There's no tunnelling, and equivalent paths count once. Diffusion and a molecule's landing in its adsorbed state are assumed to have no barrier. An atom joins or leaves a solid, with no barrier, as a bare adatom. On a flat face a lone one usually lies well above the solid, so the last ligand may leave more easily at a real step or island. A metal atom can also do so with one of the face's O, as at a kink, and in a further run with one halogen. Either can give etching, which may or may not be real. Where DFT's layers of a compound film's own elements, or of Al or Zn, gather into islands, atoms also pass straight between those and the solids, which can speed etching as well as growth, though a step's values are a lone adatom's. Other atoms first have to leave theirs.", "simulation": "Our own mean-field rate equations, with 15 sites a nm² and nothing fitted to measurements, ran from the clean face for up to 100 cycles. Residues can go on building up for thousands, so even a growth that isn't marked as still changing may later fall, or stop. By-products never return, one with a metal, Si or B but no C or H leaves no faster than its vapour pressure in that functional allows (where it isn't also a reactant, and the calculated solids and 100 Pa of O2 can make it up; RPBE's is often many powers of ten above the others', and can give false etching), and the face keeps its structure. In a cycle, residues stay on top and block the face, and a solid that their chemical potentials favour is only noted. The precursor was also run by itself, on the steps that all its cycles on this face share, and once more with its metal's carbides, nitrides, oxides and phosphides free to grow and one atomic layer of the film within reach. Any carbon of its own can also become graphite, with no barrier, in a third such run, and in no other. In those three its own O, and its N except on a nitride, are crowded as its other fragments are. No other solid has a surface of its own, so the model can miss the growth of an oxide that ends a real window. The cycles ended sooner only where they repeated exactly, or were very slow to integrate. Any others are marked as still changing if their deposit varied by over 5% plus 0.005 atoms a nm² in the last 30, unless they swing. A swing's mean can depend on the time steps. The metal and each calculated compound of the film's two elements can grow, with no barrier to nucleation or to mixing, though a bare metal atom reaches a compound only through its pure solid, and one atomic layer of the earlier film can react in each cycle, or in the whole of a reactant's run by itself. Many windows rest on that depth. Bare foreign adatoms that are under 1e-20 a site name no solid, unless the face also holds islands of them, or bare carbon chains.", "crowding": "A fragment's binding weakens as in DFT's layers of it, or of one with the same two or more atoms other than H, and steeply beyond the densest, which a small cell can make too sharp for a large ligand. Any other, and NH3, is raised by the layer's spreading pressure times its van der Waals footprint, and if it's volatile by at most its binding. Any attraction in DFT's layers is left out, unless single atoms gather into islands. A gas with a calculated vapour pressure counts as volatile above 1e-4 Pa, a sharp switch that can itself start or stop the growth. Only this cycle's own layers lend their curves, so another cycle on this face may crowd the same fragment differently. A molecule that may lie on top of the layer takes almost no room, so one that evaporates slowly can pile up past a layer. A metal complex's saddle is raised as its reactants are, and any other by the mean of its two sides. There are no hydrogen bonds between unlike species, so NH3 and H2O are hindered too much. In 5678 of our rev-vdW-DF2 calculations of a fragment or a saddle in a layer of another, made after this rule was chosen, the mean rise was 0.52 eV, and 0.80 eV by this rule, whose mean error was 0.50 eV (77% of the rises' mean size). 40% of those layers were of O, CO, Cl or F, and 75% on pure metals. A full layer can jam, since a step's products need their whole size in it, which can give a false lack of growth. Growth can be very sensitive to those sizes: making one residue 7% smaller cut one cycle's a hundredfold, and giving fragments that differ only in H their own sizes, in place of one, moved some onsets by over 200 K, in several functionals alike. The model also assumes that H crowds only H, that bare metal atoms crowd only each other, that a co-reactant's own O, N, halogen, Si, B, Al or Zn species crowd only each other (but for O beside a halide or oxide precursor), and that all the rest crowd each other. In DFT's layers those groups do crowd each other. The assumption stands in for a real layer's defects and for reactions on top of it, so the groups' amounts can add up to more than a real face holds. One further run has a single group."}, "checks_against_measurements": ["This model missed our pass mark against published processes (70% of each outcome right, and temperatures within 50 K, better than guessing their median and 75% in order). So did an earlier version, whose cases guided its changes. It ran at its own doses, on flat faces, and is fitted to no case, but wasn't built blind to any. Growth counted, self-limited or not, at any temperature that the paper tried, unless one foreign solid stayed favoured. The figures are rev-vdW-DF2's. Its new cases are too few for a pass. Of 6 processes that grew the metal, it grew it in 3, but all of those are just old cases with one more dose. In 6 that grew an oxide or a nitride, it grew no metal, but nothing else either. For 7 precursors, its temperatures of decomposition were a mean 219 K from the published ones (42% of the absolute temperature; +162 K with its sign), or 120 K (23%; +40 K) if their carbon can become graphite, against 85 K for guessing their median. Many of the published ones are only upper bounds, and one is disputed. On the old cases, which are no test of the changes, it grew the metal in 19 of the 24 that did (RPBE in 4, and rev-vdW-DF2 in 2 if every adsorbate crowds every other), and wrongly in 3 of the 11 that didn't. It was off by 78 K (16%; +58 K) in 18 lowest reported temperatures of growth, against 47 K for guessing, and by 267 K (50%; +255 K) in 8 of decomposition, or 126 K (24%; +37 K) with graphite, against 86 K. Temperatures outside 50 to 650 °C count as those ends, and without graphite 9 of the 15 precursors didn't decompose below 650 °C. Most of the processes that grew the metal burn the ligands of Ru, Rh or Ir, and none confirms the model's growth from a chloride, or of a silicide or an aluminide.", "The model also missed our pass mark on published processes for Co, Cu, Ni, Pt, W and four nitrides, with no silicide or aluminide among them. They were listed beforehand, but the model was then changed after runs on closely related cycles, and a few weren't calculated. In rev-vdW-DF2 it grew the metal in 13 of 15 that did (7 if every adsorbate crowds every other, and 4 in RPBE), though two of those were only a Cu precursor's own decomposition. The count stayed at 13 until more of nitrogen's steps were added, which made it 14, but that came after these results had been seen, so the gain is no test. It grew the metal in just 2 of 12 more that had been set aside as poorer tests. It grew a conducting nitride in 2 of 10 that did, and only from 450 °C. Of 28 that gave an oxide, another nitride or nothing, it wrongly grew the conductor in 11 (4 with that crowding), and nothing in 14. With O₂ or O₃ as the only co-reactant, all 12 processes of Co, Cu, Ni and W really gave oxides, but it gave the metal in 7. It was off by a mean 122 K (23% of the absolute temperature; +89 K with its sign) in 11 lowest reported temperatures of growth, most of all on the nitrides, against 79 K for guessing their median. In 11 temperatures of decomposition, many only bounds and none on Cu or Ni, it was off by 264 K (51%; +264 K), or 135 K (26%; +84 K) with graphite, against 66 K. Those figures count as 650 °C the 2 that didn't grow below that, and the 7 that didn't decompose (1 with graphite).", "Against the tabulated enthalpies of 26 whole reactions of 12 precursors (halides, carbonyls and RuO₄), for each molecule of precursor, the mean absolute error was 1.57 eV (47% of the mean size) in rev-vdW-DF2, 1.59 (47%) in r²SCAN+rVV10, 1.94 (57%) in optB88-vdW and 1.76 (52%) in RPBE. Every one was too far uphill in every method, so the methods' spread doesn't show this error. VASP repeated three of them in all but RPBE, and was a further 0.05 to 0.36 eV uphill (2% to 13% of the error). In rev-vdW-DF2, 93 differences between them of over 0.3 eV (5.1 on average) were 15% off, and 95% had the right sign. So rev-vdW-DF2 missed our pass mark (0.5 eV and 15%). For 3 that burn two precursors' ligands, the mean absolute error was 5.53 eV (8.9% of the mean size) in rev-vdW-DF2, 4.46 (7.1%) in r²SCAN+rVV10, 5.67 (9.1%) in optB88-vdW and 4.88 (7.8%) in RPBE. So rev-vdW-DF2 missed our pass mark (the same).", "Against 15 barriers of small molecules on Ru, Rh, Ir and NiAl, derived from measurements (three are those of functionals that match molecular beams, one of them RPBE), the mean absolute error was 0.41 eV (46% of the mean size) in rev-vdW-DF2, 0.50 (55%) in r²SCAN+rVV10, 0.35 (39%) in optB88-vdW and 0.16 (18%) in RPBE. On average rev-vdW-DF2 put the 7 from the gas 0.56 eV (77%) too low, the 5 splittings on the surface 0.29 eV (31%) too low and the 3 recombinations 0.28 eV (22%) too high. In rev-vdW-DF2, 29 differences between them of over 0.2 eV (0.87 on average) were 58% off, and 86% had the right sign. So rev-vdW-DF2 missed our pass mark (0.2 eV and 25%, with differences under 50% off and 85% right in sign). RPBE met it. Trends between faces are barely tested. No measured case had a halogen, a precursor or a large ligand, or was on Mo or a silicide.", "Against 9 binding energies of H, O and small molecules on Ru, Rh and Ir, derived from measurements, the mean absolute error was 0.33 eV (29% of the mean size) in rev-vdW-DF2, 0.49 (43%) in r²SCAN+rVV10, 0.33 (29%) in optB88-vdW and 0.29 (25%) in RPBE. In rev-vdW-DF2, all of them were too strong. RPBE's error is mostly that of NH₃ and two alkanes, which it binds too weakly or not at all. So rev-vdW-DF2 missed our pass mark (0.2 eV and 25%, with differences under 50% off and 85% right in sign). Trends between faces are barely tested. No measured case had a halogen, a precursor or a large ligand, or was on Mo or a compound."], "this_network": {"fragments": 68, "steps": {"with a saddle": 101, "with no saddle on their lowest proposed path": 2, "with an estimated top": 3, "dropped, since a fragment of theirs falls apart by itself": 2}, "layers": 12}, "how_steps_are_given": "All are for the bare face, and count from reactants that lie apart, so crowding changes them. A rate is the constant times each reactant's coverage, and a landing's is for one site at its dose's pressure. The lists of fastest steps rank only scissions, chosen transfers and desorption, and not additions or most other reverse steps, which may be faster.", "cycle": {"simulation": "rev-vdW-DF2's at 350 °C", "outcome": "self-limited growth, with solid ZrC favoured; a dose converts or removes nearly all of the main solid within reach, so the amounts may depend on that assumed depth", "its last cycle's balance for each Zr atom, to two figures, without traces but with side reactions, which an endless supply of gas can make huge": "1.1 ZrBr4(g) + 3600 [Al(CH3)2Cl]2(g) + 2.6e+06 Al(CH3)2Cl(g) → 0.98 ZrAl3(s) + 0.1 ZrCl4(g) + 1.3e+06 Al(CH3)3(g) + Al(CH3)2Br(g) + 0.18 Al(CH3)BrCl(g) + 47 AlH(CH3)2(g) + 1.3e+06 Al(CH3)Cl2(g) + 0.91 AlBr3(g) + 0.16 AlBr2Cl(g) + 910 AlCl3(g) + 1.9 AlHCl2(g) + 0.16 AlBr(g) + 23 AlCl(g) + 1.4 C2H4(g) + 51 C2H2(g) + 78 H2(g) + 3.1 CH3(g) + 0.47 CH4(g)", "route": "One closed route along that cycle's net flows, for one unit of ZrAl3. Others run beside it, so its net reaction needn't be the balance. On balance this route takes up no H2.", "net": {"reaction": "ZrBr4(g) + 13/4 [Al(CH3)2Cl]2(g) → ZrAl3(s) + 4/3 AlBr3(g) + 13/6 AlCl3(g) + 13/2 C2H2(g) + 13 H2(g)", "electronic energy, and free energy at 200, 300 and 400 °C with each gas at 1 bar, in eV": {"rev-vdW-DF2": [25.57, 11.85, 9.57, 7.27], "r²SCAN+rVV10": [27.97, 14.25, 11.97, 9.67], "optB88-vdW": [25.97, 12.25, 9.97, 7.67], "RPBE": [24.37, 10.65, 8.37, 6.07]}}, "doses": [{"dose": "ZrBr4", "sum": "10/3 ZrAl3(s) + ZrBr4(g) → 13/3 ZrAl2(s) + 4/3 AlBr3(g)", "steps": [{"step": "ZrBr4(g) → ZrBr4*", "rev-vdW-DF2": [-2.52, 0.0, 3.6, 3.6, 3.5], "r²SCAN+rVV10": [-2.67, 0.0, 3.6, 3.6, 3.5], "optB88-vdW": [-2.5, 0.0, 3.6, 3.6, 3.5], "RPBE": [-1.15, 0.0, 3.6, 3.6, 3.5]}, {"step": "ZrBr4* → ZrBr3* + Br*", "rev-vdW-DF2": [0.32, 0.79, 4.7, 6.1, 7.2], "r²SCAN+rVV10": [0.4, 0.94, 3.1, 4.8, 6.0], "optB88-vdW": [0.33, 0.76, 5.0, 6.4, 7.4], "RPBE": [0.18, 6.4, 7.6, 8.4], "bonds_at_the_saddle": "Zr–Br 5.63 Å", "log10_prefactor": 13.1}, {"step": "ZrBr3* → ZrBr2* + Br*", "rev-vdW-DF2": [-0.26, 0.27, 9.8, 10.3, 10.7], "r²SCAN+rVV10": [-0.3, 0.29, 9.7, 10.2, 10.6], "optB88-vdW": [-0.25, 0.27, 9.9, 10.4, 10.7], "RPBE": [-0.43, 0.19, 10.7, 11.1, 11.3], "bonds_at_the_saddle": "Zr–Br 3.41 Å", "log10_prefactor": 12.7}, {"step": "ZrBr2* → ZrBr* + Br*", "rev-vdW-DF2": [0.09, 0.6, 5.7, 6.9, 7.7], "r²SCAN+rVV10": [0.1, 0.68, 5.0, 6.2, 7.1], "optB88-vdW": [0.09, 0.59, 5.9, 7.0, 7.8], "RPBE": [-0.03, 0.53, 6.6, 7.5, 8.2], "bonds_at_the_saddle": "Zr–Br 3.77 Å", "log10_prefactor": 12.2}, {"step": "ZrBr* → Zr* + Br*", "rev-vdW-DF2": [0.72, 1.14, 0.3, 2.4, 3.9], "r²SCAN+rVV10": [0.74, 1.23, -0.6, 1.6, 3.2], "optB88-vdW": [0.75, 1.13, 0.4, 2.5, 4.0], "RPBE": [0.8, 1.19, -0.2, 2.0, 3.5], "bonds_at_the_saddle": "Zr–Br 3.70 Å", "log10_prefactor": 12.4}, {"step": "Zr* → Zr(s)", "reaction_energy_eV": {"rev-vdW-DF2": -0.55, "r²SCAN+rVV10": -0.43, "optB88-vdW": -0.56, "RPBE": -0.34}}, {"step": "ZrAl3(s) → ZrAl2(s) + Al*", "times": "10/3", "reaction_energy_eV": {"rev-vdW-DF2": 0.38, "r²SCAN+rVV10": 0.33, "optB88-vdW": 0.37, "RPBE": 0.32}}, {"step": "1/2 Zr(s) + Al* → 1/2 ZrAl2(s)", "times": "2", "reaction_energy_eV": {"rev-vdW-DF2": -0.83, "r²SCAN+rVV10": -0.98, "optB88-vdW": -0.8, "RPBE": -0.8}}, {"step": "Al* + Br* → AlBr*", "times": "4/3", "rev-vdW-DF2": [0.38, 0.61, 5.9, 7.0, 7.8], "r²SCAN+rVV10": [0.34, 0.7, 5.0, 6.3, 7.2], "optB88-vdW": [0.37, 0.59, 6.1, 7.2, 8.0], "RPBE": [0.3, 0.61, 5.9, 7.0, 7.8], "bonds_at_the_saddle": "Al–Br 2.96 Å", "log10_prefactor": 12.4}, {"step": "AlBr* + Br* → AlBr2*", "times": "4/3", "rev-vdW-DF2": [-0.08, 0.15, 10.9, 11.2, 11.4], "r²SCAN+rVV10": [-0.01, 0.24, 9.9, 10.3, 10.7], "optB88-vdW": [-0.09, 0.14, 11.0, 11.2, 11.4], "RPBE": [0.01, 0.21, 10.2, 10.6, 10.9], "bonds_at_the_saddle": "Al–Br 3.03 Å", "log10_prefactor": 12.5}, {"step": "AlBr2* + Br* → AlBr3*", "times": "4/3", "rev-vdW-DF2": [0.12, 0.14, 10.7, 11.0, 11.1], "r²SCAN+rVV10": [0.1, 0.14, 10.7, 11.0, 11.2], "optB88-vdW": [0.11, 0.13, 10.8, 11.0, 11.2], "RPBE": [0.21, 0.23, 9.8, 10.2, 10.5], "bonds_at_the_saddle": "Al–Br 2.92 Å", "log10_prefactor": 12.2}, {"step": "AlBr3* → AlBr3(g)", "times": "4/3", "rev-vdW-DF2": [2.38, 2.38, -7.9, -3.7, -0.7], "r²SCAN+rVV10": [2.46, 2.46, -8.8, -4.4, -1.4], "optB88-vdW": [2.33, 2.33, -7.4, -3.3, -0.4], "RPBE": [1.45, 1.45, 2.0, 4.5, 6.2], "log10_prefactor": 17.2}]}, {"dose": "Al(CH3)2Cl", "sum": "13/3 ZrAl2(s) + 13/4 [Al(CH3)2Cl]2(g) → 13/3 ZrAl3(s) + 13/6 AlCl3(g) + 13/2 C2H2(g) + 13 H2(g)", "steps": [{"step": "[Al(CH3)2Cl]2(g) → 2 Al(CH3)2Cl*", "times": "13/4", "rev-vdW-DF2": [-1.64, 0.0, 4.4, 2.6, 1.0], "r²SCAN+rVV10": [-1.8, 0.0, 4.7, 3.8, 2.2], "optB88-vdW": [-1.51, 0.0, 4.5, 3.0, 1.4], "RPBE": [-0.26, 0.0, -1.4, -3.3, -4.6]}, {"step": "Al(CH3)2Cl* → Al(CH3)Cl* + CH3*", "times": "13/2", "note": "Its lowest proposed path had no saddle. Any further barrier is the height of a pose on that path over the lowest one.", "rev-vdW-DF2": [-0.04, 0.0, 13.0, 13.1, 13.1], "r²SCAN+rVV10": [0.04, 0.04, 13.0, 13.1, 13.0], "optB88-vdW": [-0.05, 0.0, 13.0, 13.1, 13.1], "RPBE": [-0.2, 0.0, 13.0, 13.1, 13.1], "log10_prefactor": 13.1}, {"step": "Al(CH3)Cl* → AlCl* + CH3*", "times": "13/3", "rev-vdW-DF2": [0.43, 0.43, 8.0, 8.7, 9.2], "r²SCAN+rVV10": [0.41, 0.41, 8.1, 8.8, 9.3], "optB88-vdW": [0.43, 0.43, 7.9, 8.6, 9.1], "RPBE": [0.32, 0.41, 7.9, 8.7, 9.2], "bonds_at_the_saddle": "Al–C 2.50 Å", "log10_prefactor": 12.5}, {"step": "AlCl* → Al* + Cl*", "times": "13/3", "rev-vdW-DF2": [-0.34, 0.27, 9.5, 10.0, 10.3], "r²SCAN+rVV10": [-0.29, 0.42, 7.9, 8.7, 9.2], "optB88-vdW": [-0.33, 0.27, 9.5, 10.0, 10.3], "RPBE": [-0.24, 0.37, 8.5, 9.1, 9.6], "bonds_at_the_saddle": "Al–Cl 2.81 Å", "log10_prefactor": 12.4}, {"step": "Al(CH3)Cl* + Cl* → Al(CH3)Cl2*", "times": "13/6", "rev-vdW-DF2": [0.0, 0.13, 11.2, 11.4, 11.6], "r²SCAN+rVV10": [-0.01, 0.15, 10.9, 11.2, 11.4], "optB88-vdW": [-0.04, 0.1, 11.5, 11.7, 11.8], "RPBE": [0.07, 0.18, 10.6, 10.9, 11.2], "bonds_at_the_saddle": "Al–Cl 3.16 Å", "log10_prefactor": 12.5}, {"step": "Al(CH3)Cl2* → AlCl2* + CH3*", "times": "13/6", "rev-vdW-DF2": [0.34, 0.34, 8.9, 9.5, 9.9], "r²SCAN+rVV10": [0.4, 0.4, 9.1, 9.6, 10.0], "optB88-vdW": [0.34, 0.34, 8.7, 9.3, 9.7], "RPBE": [0.23, 0.34, 8.6, 9.3, 9.7], "bonds_at_the_saddle": "Al–C 2.47 Å", "log10_prefactor": 12.4}, {"step": "AlCl2* + Cl* → AlCl3*", "times": "13/6", "rev-vdW-DF2": [0.02, 0.16, 10.7, 11.0, 11.2], "r²SCAN+rVV10": [-0.03, 0.16, 10.6, 10.9, 11.1], "optB88-vdW": [-0.02, 0.15, 10.8, 11.1, 11.3], "RPBE": [0.08, 0.23, 9.9, 10.3, 10.6], "bonds_at_the_saddle": "Al–Cl 2.97 Å", "log10_prefactor": 12.4}, {"step": "AlCl3* → AlCl3(g)", "times": "13/6", "rev-vdW-DF2": [2.21, 2.21, -6.4, -2.5, 0.3], "r²SCAN+rVV10": [2.31, 2.31, -7.4, -3.3, -0.4], "optB88-vdW": [2.2, 2.2, -6.2, -2.3, 0.4], "RPBE": [1.38, 1.38, 2.5, 4.9, 6.5], "log10_prefactor": 17.0}, {"step": "ZrAl2(s) + Al* → ZrAl3(s)", "times": "13/3", "reaction_energy_eV": {"rev-vdW-DF2": -0.38, "r²SCAN+rVV10": -0.33, "optB88-vdW": -0.37, "RPBE": -0.32}}, {"step": "CH3* → CH2* + H*", "times": "13", "rev-vdW-DF2": [-0.19, 1.27, -0.1, 2.0, 3.5], "r²SCAN+rVV10": [-0.21, 1.28, -0.2, 1.9, 3.4], "optB88-vdW": [-0.19, 1.35, -0.9, 1.3, 2.9], "RPBE": [-0.04, 1.44, -1.8, 0.6, 2.3], "bonds_at_the_saddle": "C–H 1.62 Å", "log10_prefactor": 13.2}, {"step": "CH2* → CH* + H*", "times": "13", "rev-vdW-DF2": [0.4, 1.18, 2.0, 3.9, 5.3], "r²SCAN+rVV10": [0.32, 1.28, 0.9, 3.1, 4.6], "optB88-vdW": [0.4, 1.22, 1.6, 3.6, 5.0], "RPBE": [0.58, 1.36, 0.1, 2.4, 4.0], "bonds_at_the_saddle": "C–H 1.75 Å", "log10_prefactor": 14.3}, {"step": "2 CH* → C2H2*", "times": "13/2", "rev-vdW-DF2": [-0.13, 0.97, 2.0, 3.8, 5.0], "r²SCAN+rVV10": [-0.02, 1.27, -1.2, 1.1, 2.8], "optB88-vdW": [-0.02, 1.03, 1.3, 3.3, 4.6], "RPBE": [-0.18, 0.96, 2.1, 3.9, 5.1], "bonds_at_the_saddle": "C–C 2.19 Å", "log10_prefactor": 12.3}, {"step": "C2H2* → C2H2(g)", "times": "13/2", "rev-vdW-DF2": [2.53, 2.53, -9.3, -4.7, -1.4], "r²SCAN+rVV10": [2.78, 2.78, -12.0, -6.9, -3.3], "optB88-vdW": [2.47, 2.47, -8.7, -4.2, -1.0], "RPBE": [1.86, 1.86, -2.1, 1.2, 3.6], "log10_prefactor": 17.6}, {"step": "2 H* → H2*", "times": "13", "note": "Its top is the highest of several saddles.", "rev-vdW-DF2": [0.5, 1.0, 2.9, 4.7, 6.0], "r²SCAN+rVV10": [0.6, 1.1, 1.8, 3.8, 5.2], "optB88-vdW": [0.48, 1.07, 2.1, 4.1, 5.5], "RPBE": [0.38, 1.03, 2.6, 4.5, 5.8], "bonds_at_the_saddle": "H–H 1.08 Å", "log10_prefactor": 13.5}, {"step": "H2* → H2(g)", "times": "13", "rev-vdW-DF2": [0.06, 0.06, 11.4, 11.4, 11.3], "r²SCAN+rVV10": [0.05, 0.05, 11.5, 11.4, 11.4], "optB88-vdW": [0.07, 0.07, 11.3, 11.3, 11.2], "RPBE": [-0.01, 0.0, 12.1, 11.9, 11.8], "log10_prefactor": 11.9}]}]}, "competing_reactions": {"fastest_steps_of_each_reactant_and_ligand": {"ZrBr4*": [{"step": "ZrBr4* + Al(CH3)2* → Al(CH3)2Br* + ZrBr3*", "rev-vdW-DF2": [0.35, 5.7, 6.8, 7.7], "r²SCAN+rVV10": [0.42, 0.7, 4.8, 6.2, 7.1], "optB88-vdW": [0.34, 0.6, 5.9, 7.0, 7.8], "RPBE": [0.3, 0.73, 4.5, 5.9, 6.8], "bonds_at_the_saddle": "Zr–Br 3.58 Å, Al–Br 2.78 Å", "log10_prefactor": 12.3}, {"step": "ZrBr4* → ZrBr3* + Br*", "values": "as above"}, {"step": "ZrBr4* + Al* → ZrBr3* + AlBr*", "note": "Its top is the highest of several saddles.", "rev-vdW-DF2": [0.71, 0.91, 3.1, 4.8, 6.0], "r²SCAN+rVV10": [0.74, 1.03, 1.9, 3.8, 5.1], "optB88-vdW": [0.7, 0.94, 2.8, 4.6, 5.8], "RPBE": [0.47, 0.85, 3.8, 5.4, 6.5], "bonds_at_the_saddle": "Zr–Br 3.49 Å, Br–Al 2.36 Å", "log10_prefactor": 12.8}, {"step": "ZrBr4* → ZrBr4(g)", "rev-vdW-DF2": [2.52, 2.52, -8.4, -3.9, -0.8], "r²SCAN+rVV10": [2.67, 2.67, -10.0, -5.2, -1.9], "optB88-vdW": [2.5, 2.5, -8.2, -3.7, -0.6], "RPBE": [1.15, 1.15, 6.3, 8.2, 9.5], "log10_prefactor": 18.3}], "Al(CH3)2Cl*": [{"step": "Al(CH3)2Cl* → Al(CH3)Cl* + CH3*", "values": "as above"}, {"step": "Al(CH3)2Cl* → Al(CH3)2* + Cl*", "rev-vdW-DF2": [0.02, 0.11, 11.6, 11.8, 11.9], "r²SCAN+rVV10": [0.04, 0.15, 11.2, 11.5, 11.6], "optB88-vdW": [0.05, 0.12, 11.5, 11.7, 11.9], "RPBE": [-0.06, 0.08, 11.8, 12.0, 12.1], "bonds_at_the_saddle": "Al–Cl 3.08 Å", "log10_prefactor": 12.7}, {"step": "Al(CH3)2Cl* → Al(CH3)2Cl(g)", "rev-vdW-DF2": [1.46, 1.46, 3.0, 5.5, 7.3], "r²SCAN+rVV10": [1.62, 1.62, 1.3, 4.1, 6.1], "optB88-vdW": [1.42, 1.42, 3.4, 5.8, 7.6], "RPBE": [0.6, 0.6, 12.1, 13.1, 13.1], "log10_prefactor": 18.3}], "H2*": [{"step": "H2* → H2(g)", "values": "as above"}, {"step": "H2* → 2 H*", "note": "Its top is the highest of several saddles.", "rev-vdW-DF2": [-0.5, 0.49, 5.4, 6.1, 6.6], "r²SCAN+rVV10": [-0.6, 0.51, 5.2, 6.0, 6.5], "optB88-vdW": [-0.48, 0.59, 4.4, 5.3, 5.9], "RPBE": [-0.38, 0.65, 3.7, 4.7, 5.4], "bonds_at_the_saddle": "H–H 1.08 Å", "log10_prefactor": 10.4}, {"step": "H2* + Br* → HBr* + H*", "rev-vdW-DF2": [1.4, 1.53, -5.8, -3.0, -1.2], "r²SCAN+rVV10": [1.46, 1.61, -6.6, -3.8, -1.8], "optB88-vdW": [1.45, 1.59, -6.4, -3.6, -1.6], "RPBE": [1.44, 1.6, -6.4, -3.6, -1.7], "bonds_at_the_saddle": "H–H 1.73 Å, H–Br 1.47 Å", "log10_prefactor": 10.4}], "CH3*": [{"step": "CH3* → CH2* + H*", "values": "as above"}, {"step": "CH3* → CH3(g)", "rev-vdW-DF2": [2.19, 2.19, -6.6, -2.8, -0.2], "r²SCAN+rVV10": [2.03, 2.03, -5.0, -1.5, 1.0], "optB88-vdW": [2.19, 2.19, -6.7, -2.8, -0.2], "RPBE": [1.84, 1.84, -3.0, 0.2, 2.4], "log10_prefactor": 16.4}]}, "the_precursor_alone": {"gases_given_off_less_taken_up_per_nm2": {"ZrBr4(g)": -1.2, "AlBr3(g)": 0.87, "AlBr(g)": 0.32}, "left_on_each_nm2": {"Br*": 1.8}, "one_of_its_routes": "2 ZrAl3(s) + ZrBr4(g) → 3 ZrAl2(s) + 4 Br*", "steps": [{"step": "ZrBr4(g) → ZrBr4*", "values": "as above"}, {"step": "ZrBr4* → ZrBr3* + Br*", "values": "as above"}, {"step": "ZrBr3* → ZrBr2* + Br*", "values": "as above"}, {"step": "ZrBr2* → ZrBr* + Br*", "values": "as above"}, {"step": "ZrBr* → Zr* + Br*", "values": "as above"}, {"step": "Zr* → Zr(s)", "values": "as above"}, {"step": "ZrAl3(s) → ZrAl2(s) + Al*", "times": "2", "values": "as above"}, {"step": "1/2 Zr(s) + Al* → 1/2 ZrAl2(s)", "times": "2", "values": "as above"}]}, "by_thermodynamics": {"ZrBr4": "none", "Al(CH3)2Cl": {"reaction": "6/13 ZrAl3(s) + Al(CH3)2Cl(g) → 0.5128 Al4C3(s) + 1/3 AlCl3(s) + 6/13 ZrC(s) + 3 H2(g)", "electronic energy, and free energy at 200, 300 and 400 °C with each gas at 1 bar, in eV": {"rev-vdW-DF2": [-0.19, -1.27, -1.38, -1.51], "r²SCAN+rVV10": [-0.2, -1.28, -1.39, -1.52], "optB88-vdW": [-0.44, -1.51, -1.63, -1.75], "RPBE": [1.14, 0.07, -0.05, -0.17]}}, "H2": "none"}, "decomposition_in_the_gas": {"method": "Single points in Gaussian bases in our DFT code, on PBE0-D3(BJ) structures, for the single steps that a search with the learned potential OrbMol-v2 found likeliest. Saddles have transition-state theory's rates, and bonds that break without one a ceiling, from rejoining at every collision. Surfaces, chains and routes of several steps aren't counted, and can be far faster. Against 5 measured rates of silanes' and aluminium alkyls' eliminations at high pressure, the rates were off by a mean factor of 18.1 in ωB97M-V, 19.8 in PBE0-D3(BJ) and 86.0 in r²SCAN-D4. So ωB97M-V missed our pass mark (tenfold, with differences under 50% off and 85% right in sign). No transition metal's rate was checked, nor the slowing at low pressure. These rates aren't in the simulation.", "ZrBr4": {"fastest_at_400_°C": "ZrBr4 → ZrBr3 + Br", "log10 of a ceiling on the calculated channels' forward rate per second at 200, 300 and 400 °C": {"ωB97M-V": [-26.1, -18.9, -14.0], "PBE0-D3(BJ)": [-27.4, -20.0, -14.9], "r²SCAN-D4": [-28.3, -20.7, -15.5], "ωB97M(2)": [-27.6, -20.1, -15.0], "CCSD(T)": [-27.6, -20.1, -15.0]}}, "Al(CH3)2Cl": {"fastest_at_400_°C": "Al(CH3)2Cl → Al(CH3)Cl + CH3", "doubts": ["Some of these results are doubtful; see the notes after them."], "log10 of a ceiling on the calculated channels' forward rate per second at 200, 300 and 400 °C": {"ωB97M-V": [-21.8, -14.8, -9.9], "PBE0-D3(BJ)": [-19.4, -12.7, -8.2], "r²SCAN-D4": [-18.0, -11.5, -7.2], "ωB97M(2)": [-21.3, -14.4, -9.6], "CCSD(T)": [-20.6, -13.8, -9.1]}, "notes_on_the_results": {"doubts": ["The splitting of Al2(CH3)4Cl2 isn't counted as decomposition. The total lacks their reactions with each other, and the oligomers' own channels."]}}, "H2": {"fastest_at_400_°C": "H2 → 2 H", "log10 of a ceiling on the calculated channels' forward rate per second at 200, 300 and 400 °C": {"ωB97M-V": [-39.8, -31.6, -25.8], "PBE0-D3(BJ)": [-38.0, -30.1, -24.5], "r²SCAN-D4": [-39.4, -31.3, -25.6], "ωB97M(2)": [-39.8, -31.6, -25.8], "CCSD(T)": [-40.2, -31.9, -26.1]}}}}, "simulated_growth": {"about": "Simulated every 25 °C. Growth is the metal's atoms a nm² in the last cycle, and counts from 0.15. That deposit may then still be changing, by tenfold or more. What one reactant deposits otherwise is named at about that share, and etching is a net loss of the metal. Such rates assume an endless supply of gas. Self-limited growth needn't be saturated, since the cycle may clear the residues that stop a reactant by itself. A window is where growth is self-limited, the metal's share of the deposit is within 9 at.% of the film's, the precursor doesn't go on depositing with its residues, and no foreign solid is named. One is named only if it's favoured at the end of every dose (in unlimited growth, of the precursor's), among the elements and the incomplete set of compounds, nearly all binary, that were calculated. The face also has to hold over one atom a nm² of each of its foreign elements, even if only in whole ligands, so a solid may be favoured within a window too. Of several, the one that gains most for each of its atoms is named, though another may be more stable. All four functionals put every checked deposition from a halide, a carbonyl or RuO4 too far uphill, by about half of its enthalpy's mean size, so a lack of growth, or etching, may be false even where they agree.", "doubt": "No calculated solid limits how fast AlHCl2 can leave, so that volatility is assumed.", "rev-vdW-DF2": {"Zr in a cycle": [0.037, 0, 0, 0.064, 0.42, 0.59, 1.1], "Al in a cycle": [0.075, 0, 0.01, 0.16, 1.3, 1.8, 3.0], "Zr from the precursor alone": [0, 0, 0, 0, 0, 0, 0], "still_changing_in_the_last_cycle": "75 and 125 °C", "where_the_film_loses_almost_only_Al,_which_can't_last": "50 °C", "at_250_°C_where_the_cycles_give_no_growth": {"left_on_each_nm2": {"C2H2*": 4.6, "Cl*": 2.5, "CH2*": 1.2, "AlCl3*": 0.21}, "most_limiting_step": "C2H2* → C2H2(g), in the dose and purge of H2. Its barrier on the bare face is 2.53 eV. Made ten times faster both ways, it raises the growth a few cycles later from 0.064 to 0.12, the most of 31 tried that pile up no residue."}}, "r²SCAN+rVV10": {"°C": [100, 150, 200, 250, 300, 350, 400], "Zr in a cycle": [0.0085, 0, 0.0057, 0.047, 0.4, 1.7, 4.8], "Al in a cycle": [0, 0, 0.012, 0.12, 1.2, 5.3, 36], "Zr from the precursor alone": [0, 0, 0, 0, 0, 0, 0], "atoms from Al(CH3)2Cl alone, in one dose after a long exposure of the clean face": [0, 0, 0, 0.0058, 0.37, 4.0, 35], "still_changing_in_the_last_cycle": "125 to 150 °C", "at_250_°C_where_the_cycles_give_no_growth": {"left_on_each_nm2": {"C2H2*": 6.6, "Cl*": 2.0, "AlCl3*": 0.79, "CH2*": 0.22}, "most_limiting_step": "CH3* → CH3(g), in the dose and purge of Al(CH3)2Cl. Its barrier on the bare face is 2.03 eV. Made ten times faster both ways, it raises the growth a few cycles later from 0.047 to 0.19, the most of 23 tried that pile up no residue."}}, "optB88-vdW": {"°C": [100, 150, 200, 250, 300, 350, 400], "Zr in a cycle": [0.043, 0, -0.018, -0.1, -0.33, -1.8, -3.8], "Al in a cycle": [0.075, 0, -0.054, -0.3, -1.0, -5.3, -11], "Zr from the precursor alone": [0, 0, -0.0079, 0, 0, 0, 0], "where_the_film_loses_almost_only_Al,_which_can't_last": "50 °C", "earlier_cycles_that_did_grow_where_the_last_doesn't,_if_ten_or_more": {"125 °C": 10}, "at_250_°C_where_the_cycles_give_no_growth": {"left_on_each_nm2": {"CH2*": 5.2, "Cl*": 2.5, "C2H2*": 1.7, "C*": 1.1}}}, "RPBE": {"°C": [100, 150, 200, 250, 300, 350, 400], "Zr in a cycle": [0, 0, -0.057, -0.13, -0.34, 0.58, 1.3], "Al in a cycle": [0, -0.013, -0.17, -0.4, -1.0, 1.6, 3.8], "Zr from the precursor alone": [0, 0, 0.0066, 0, 0, -0.0076, "etches all within reach"], "atoms from Al(CH3)2Cl alone, in one dose after a long exposure of the clean face": [0, 0, -0.03, 0, 0, 35, 220], "at_250_°C_where_the_cycles_give_no_growth": {"left_on_each_nm2": {"CH2*": 0.73, "Cl*": 0.22, "CH*": 0.2}, "most_limiting_step": "CH3* → CH3(g), in the dose and purge of Al(CH3)2Cl. Its barrier on the bare face is 1.84 eV. Made ten times faster both ways, it raises the growth a few cycles later from -0.13 to 0.41, the most of 24 tried that pile up no residue."}}, "rev-vdW-DF2, if every adsorbate crowds every other": {"50 °C": "no growth of ZrAl3", "75 °C": "no growth of ZrAl3, with solid ZrH2 favoured", "100 to 125 °C": "no growth of ZrAl3, with solid ZrC favoured", "150 °C": "no growth of ZrAl3, with solid ZrH2 favoured", "175 to 275 °C": "no growth of ZrAl3, with solid ZrC favoured", "300 to 325 °C": "etching, with solid ZrC favoured", "350 to 425 °C": "etching, with solid ZrC favoured; a dose converts or removes nearly all of the main solid within reach, so the amounts may depend on that assumed depth", "450 to 650 °C": "etching; a dose converts or removes nearly all of the main solid within reach, so the amounts may depend on that assumed depth"}, "rev-vdW-DF2, if a metal atom can join or leave the film with one halogen, as at a kink": {"50 to 75 °C": "no growth of ZrAl3, with solid ZrH2 favoured", "100 °C": "no growth of ZrAl3, with solid ZrC favoured", "125 to 250 °C": "no growth of ZrAl3, with solid C favoured", "275 °C": "no growth of ZrAl3, with solid C favoured; a dose converts or removes nearly all of the main solid within reach, so the amounts may depend on that assumed depth", "300 to 350 °C": "etching, with solid C favoured; a dose converts or removes nearly all of the main solid within reach, so the amounts may depend on that assumed depth", "375 °C": "etching, with solid ZrC favoured; a dose converts or removes nearly all of the main solid within reach, so the amounts may depend on that assumed depth", "400 to 425 °C": "etching, with solid C favoured; a dose converts or removes nearly all of the main solid within reach, so the amounts may depend on that assumed depth", "450 to 650 °C": "etching; a dose converts or removes nearly all of the main solid within reach, so the amounts may depend on that assumed depth"}}, "one_simulated_cycle": {"about": "Only the largest amounts are given.", "doses": [{"dose": "ZrBr4", "gases_given_off_less_taken_up": {"ZrBr4(g)": -0.65, "AlBr3(g)": 0.54, "H2(g)": 0.36, "C2H2(g)": 0.24, "AlBr2Cl(g)": 0.095, "AlBr(g)": 0.093, "ZrCl4(g)": 0.032}, "left_after_its_purge": {"C2*": 2.9, "C*": 2.1, "Cl*": 0.99, "Br*": 0.7, "C2H2*": 0.059}, "change_in_solids": {"ZrAl2(s)": 2.1, "ZrAl3(s)": -1.6, "Zr2Al3(s)": 0.049}}, {"dose": "Al(CH3)2Cl", "gases_given_off_less_taken_up": {"Al(CH3)2Cl(g)": -1600000, "Al(CH3)3(g)": 780000, "Al(CH3)Cl2(g)": 780000, "[Al(CH3)2Cl]2(g)": -2200, "AlCl3(g)": 540, "H2(g)": 48, "C2H2(g)": 29}, "left_after_its_purge": {"C2*": 3.2, "C*": 2.2, "Cl*": 1.7, "C2H2*": 0.88, "Al*": 0.67, "CH2*": 0.068}, "change_in_solids": {"ZrAl3(s)": 2.2, "ZrAl2(s)": -2.1, "Zr2Al3(s)": -0.051}}, {"dose": "H2", "gases_given_off_less_taken_up": {"H2(g)": -1.8, "C2H4(g)": 0.79, "C2H2(g)": 0.22, "AlCl(g)": 0.21, "Al(CH3)Cl2(g)": 0.1, "Al(CH3)2Cl(g)": 0.043, "CH4(g)": 0.015}, "left_after_its_purge": {"C2*": 2.5, "C*": 2.0, "Cl*": 1.2, "C2H2*": 0.53, "Al*": 0.35, "CH*": 0.12}, "change_in_solids": {"ZrAl3(s)": -0.028, "ZrAl2(s)": 0.024}}]}, "simulated_window_up_to_400_°C": {"rev-vdW-DF2": "none", "r²SCAN+rVV10": "none", "optB88-vdW": "none", "RPBE": "none", "agreement": "No functional has one.", "rev-vdW-DF2, if every adsorbate crowds every other": "none", "rev-vdW-DF2, if a metal atom can join or leave the film with one halogen, as at a kink": "none", "self-limited growth, without the window's other conditions": {"rev-vdW-DF2": "275 to 400 °C", "r²SCAN+rVV10": "275 °C", "optB88-vdW": "none", "RPBE": "none"}}}